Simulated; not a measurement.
{"formula": "Ti5Co6Ni", "space_group": "Immm", "property": "orbital make-up of the electronic states", "method": {"name": "r²SCAN, with Löwdin's projections of the states", "program": "our DFT code", "known_error": "In our tests on 61 crystals, our DFT code and VASP agreed within 0.05 eV on a centre and 1 point on a share nine times in ten, but another choice of orbitals often changes a share by 10 to 60% of itself, and typically moves a centre by 0.1 eV, or by 0.3 for an early metal's d and 0.7 for a metal's p."}, "notes": ["Our DFT code projects the states on free atoms' orbitals, made orthogonal by Löwdin's method, and our own script averages over energy, so counts and shares are approximate.", "A shell's centre is the mean energy of the middle 80% of its filled states, over all its element's atoms, and its marks are the means around their 10% and 90% points. Its count includes its share of the bonds, so a formally empty shell has one too.", "Energies are from the Fermi level, and states are counted down to −12 eV, or −17 for Ti 3d. A shell may have gaps between its marks, so its centre is a mean and needn't be a level. Weight in a distant band can pull a mark far out, and the centre too.", "Densities of states are of both spins, and are converged to about 5%, except beside narrow peaks and in dips. Those at the Fermi level are averaged over about 0.1 eV, so beside a steep edge they take in its tail.", "The rest of the states lies in shells that aren't named, such as most elements' outer s, or in no orbital, as between the atoms. Most metals' empty p shells aren't projected on, so their neighbours' counts and shares take in part of that weight.", "The remaining notes are on the crystal's structure and ground state.", "r²SCAN puts the magnetic metals Cr, Fe and Co too low in energy beside many of their compounds, so one that has been made can seem unstable, most of all where that element is among its competing phases.", "r²SCAN can give a metal moments that are too large, or that the real one lacks, and can choose the wrong order."], "structure": {"cell": {"a": 4.141, "b": 5.94, "c": 12.487}, "sites": [["Ti", "2a", 0, 0, 0], ["Ti", "4i", 0, 0, 0.3454], ["Ti", "4j", 0.5, 0, 0.1703], ["Co", "4h", 0, 0.2647, 0.5], ["Co", "8l", 0, 0.2474, 0.1687], ["Ni", "2d", 0.5, 0, 0.5]], "relaxed_in": "r²SCAN", "starting_structure": "a calculated one from the Alexandria database"}, "values": {"filled_shells": {"Ti 3d": {"electrons_per_atom": 3.0, "centre_eV": -2.46, "lower_mark_eV": -4.3, "upper_mark_eV": -0.6}, "Co 3d": {"electrons_per_atom": 7.8, "centre_eV": -2.56, "lower_mark_eV": -4.0, "upper_mark_eV": -1.2}, "Ni 3d": {"electrons_per_atom": 8.7, "centre_eV": -2.43, "lower_mark_eV": -3.9, "upper_mark_eV": -0.9}}, "states_at_the_fermi_level_per_eV_per_atom": 0.54, "mean_states_per_eV_per_atom_in_ranges_from_the_fermi_level": {"−1.5 to 0 eV": 0.79, "−0.3 to 0 eV": 0.54, "0 to 0.3 eV": 0.75, "0 to 1.5 eV": 1.18}, "shares_at_the_fermi_level_percent": {"Ti 3d": 42, "Co 3d": 26, "Ni 3d": 14, "the rest": 18}, "states_at_the_fermi_level_per_eV_per_atom_of_its_element": {"Ti 3d": 0.54, "Co 3d": 0.29, "Ni 3d": 0.9}}, "ground_state": {"method": "r²SCAN", "program": "our DFT code", "energy_above_hull_meV_per_atom": 56, "magnetic_order": "ferromagnetic"}, "notes_on_the_results": {"notes": ["Within 1.5 eV of the Fermi level the density of states, per eV and atom and averaged over about 0.1 eV, is highest (2.26) at +1.20 eV. Within 1.5 eV of the Fermi level it is lowest (0.50) at −0.30 eV."]}, "run_times": {"this_property": ["Our DFT code, r²SCAN single point with density of states (12 atoms, 9×9×9 k-mesh, 17×17×17 k-mesh for the density of states, spin-polarised): 2.8 min on 16 vCPUs (AMD EPYC)."]}}